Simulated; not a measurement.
{"formula": "Cd2SeS", "space_group": "I-42d", "property": "spin–orbit splittings at the band edges", "method": {"name": "r²SCAN with spin–orbit coupling", "program": "dft", "known_error": "In our tests on 11 semiconductors with no atom heavier than tellurium, r²SCAN's split-off energies were typically 5% under the measured ones (in Carrier and Wei, arXiv:cond-mat/0403409), while its gaps are usually too narrow, and its spin splittings have had only one test against measurement (Sakano et al., arXiv:1205.3005)."}, "notes": ["The bands, and so the gap, were made self-consistent with spin–orbit coupling, with no atom moved.", "The remaining notes are on the crystal's structure and ground state.", "The gap in r²SCAN+rVV10 is typically 20 to 30% too narrow, by our tests."], "values": {"r²SCAN_gap_without_the_coupling_eV": 1.29, "r²SCAN_gap_with_the_coupling_eV": 1.23, "valence_top_at": "Γ", "conduction_bottom_at": "Γ", "valence_split_off_energy_eV": 0.21, "valence_spin_splitting_meV": 0, "valence_spin_splitting_coefficient_α_eV_Å": "under 0.05", "conduction_spin_splitting_meV": 0, "conduction_spin_splitting_coefficient_α_eV_Å": "under 0.05"}, "structure": {"cell": {"a": 5.976, "c": 11.94}, "sites": [["Cd", "8d", 0.2646, 0.25, 0.125], ["Se", "4a", 0, 0, 0], ["S", "4b", 0, 0, 0.5]], "relaxed_in": "r²SCAN+rVV10", "starting_structure": "a calculated one from the Alexandria database"}, "ground_state": {"method": "r²SCAN+rVV10", "program": "dft", "energy_above_hull_meV_per_atom": 4, "magnetic_order": "none"}, "notes_on_the_results": {"notes": ["Without the coupling, the valence edge at Γ has three levels within 27 meV. With it, the second pair of levels there lies 22 meV lower than the first, and the third 219 meV lower. That fits one threefold level which the crystal field has split, with a split-off energy of 207 meV, though the levels' orbitals weren't examined.", "Without the coupling, the conduction edge isn't a threefold level that lies clear of the other bands, so it gets no split-off energy.", "Spins at the valence edge: the band's two branches lie within 1 meV of each other. Near Γ they have no splitting that is linear in k, or one with a coefficient under 0.05 eV Å. The fit gives about 0.013, which is too small to be resolved here.", "Spins at the conduction edge: the band's two branches lie within 1 meV of each other. Near Γ they have no splitting that is linear in k, or one with a coefficient under 0.05 eV Å."]}, "run_times": {"this_property": ["r²SCAN single point, 2 runs (8 atoms): 10 s (75 k-points) and 15 s (200 k-points) on 4 vCPUs (AMD EPYC).", "r²SCAN single point with band energies, 2 runs (8 atoms, 75 k-points): 8 s (bands at 3 k-points) and 16 s (bands at 49 k-points) on 4 vCPUs (AMD EPYC).", "r²SCAN+SOC single point with band energies (8 atoms, 75 k-points, with a search for the band edges over many further k-points): 26 s on 16 vCPUs (AMD EPYC).", "Together these used 10 vCPU-minutes."]}}